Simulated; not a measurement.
{"formula": "TlInSe2", "space_group": "I4/mcm", "property": "an insulator's optical gap, which is its quasiparticle gap less the exciton's binding", "method": {"name": "G₀W₀ with the Wannier–Mott model, starting from the crystal as relaxed in r²SCAN+rVV10", "program": "dft", "as_run": ["Optical gap by G₀W₀, with the Wannier–Mott model in place of the Bethe–Salpeter equation, in the DFT code, from r²SCAN's states on its structure from r²SCAN+rVV10. Spin–orbit coupling, phonons and the ions' screening are left out."], "by_quantity": ["optical gap: G₀W₀ and the Wannier–Mott model, for the lowest exciton, which may be dark or indirect; with the binding by the Wannier–Mott model"], "in_general": "The lowest singlet exciton's binding energy is taken off G₀W₀'s gap from r²SCAN, which copper can make 1 eV too low. Spin–orbit coupling, phonons and the ions' screening are left out. The result missed 45 measured optical gaps above 3 eV by 0.4 eV on average, against HSE06's 0.8. It was 0.3 eV too high in d⁰ and f⁰ oxides under 5 eV, probably partly because our basis is incomplete, and averaged 0.3 too low above 5 eV. The DFT code calculates the quasiparticle levels and solves the equation. Our own scripts extrapolate both in k-points and basis, subtract the binding from the gap, and use the Wannier–Mott formula for an exciton that is too wide.", "caveats": ["No parameter was fitted to measurement, but r²SCAN is G₀W₀'s usual start here because it came nearest to measured gaps in tests, which may have included this crystal."]}, "notes": ["Optical gap by G₀W₀, with the Wannier–Mott model in place of the Bethe–Salpeter equation, in the DFT code, from r²SCAN's states on its structure from r²SCAN+rVV10. Spin–orbit coupling, phonons and the ions' screening are left out."], "values": {"optical_gap_by_G₀W₀_and_the_Wannier–Mott_model_in_eV": "1.51 (with the binding by the Wannier–Mott model)", "energy_of_the_lowest_direct_exciton_by_G₀W₀_and_the_Wannier–Mott_model_in_eV": 1.51, "excess_of_the_least_direct_gap_over_the_band_gap_by_G₀W₀_before_the_exciton_in_eV": 0, "binding_energy_of_the_exciton_that_the_optical_gap_counts_in_eV": "0.04 (by the Wannier–Mott model)", "band_gap_by_G₀W₀_before_the_exciton_in_eV": 1.55, "is_found_to_have_a_dark_or_weak_lowest_exciton_with_no_bright_line_within_0.4_eV_(counted_as_no_if_its_brightness_isn't_calculated)": false}, "structure": {"cell": {"a": 8.06, "c": 6.859}, "sites": [["Tl", "4a", 0, 0, 0.25], ["In", "4b", 0, 0.5, 0.25], ["Se", "8h", 0.1736, 0.6736, 0]], "relaxed_in": "r²SCAN+rVV10", "starting_structure": "a measured one from the Crystallography Open Database"}, "notes_on_the_results": {"notes": ["Band gap by G₀W₀: 1.55 eV, direct, at the zone-boundary point k = (1, 0, 0). Here k is in the reciprocal axes of the conventional cell.", "The bands' curvature at r²SCAN's least direct gap suggests an exciton with a radius of 21 Å, too wide for the equation's k-meshes, so the equation wasn't tried. The Wannier–Mott model stands in, with r²SCAN's masses and an electronic permittivity of 8.45 by perturbation theory. It gives a binding energy of 0.04 eV. The exciton's brightness isn't calculated.", "Optical gap: 1.51 eV, with a numerical error of about 0.07 eV.", "Spin–orbit coupling narrows r²SCAN's gap by 0.22 eV, which isn't included."], "on_the_method": {"caveats": ["The bands' curvature at r²SCAN's least direct gap suggests an exciton with a radius of 21 Å, too wide for the equation's k-meshes, so the equation wasn't tried. The Wannier–Mott model stands in, with r²SCAN's masses and an electronic permittivity of 8.45 by perturbation theory. It gives a binding energy of 0.04 eV."], "uncertainty_of_the_calculation": {"optical gap": "0.07 eV"}}}, "run_times": {"this_calculation": ["G₀W₀@r²SCAN quasiparticle energies with their ground state, 4 runs (8 atoms): from 44 s (4 k-points, 564 bands, 100 eV screening cutoff) to 4.8 min (32 k-points, 564 bands, 100 eV screening cutoff) on 4 vCPUs (Intel Xeon), summing to 12 min.", "G₀W₀@r²SCAN quasiparticle energies with their ground state, 2 runs (8 atoms): 2.4 min (4×4×4 k-mesh, 564 bands, 100 eV screening cutoff) and 7.6 min (4 k-points, 2,195 bands, 260 eV screening cutoff) on 16 vCPUs (AMD EPYC).", "r²SCAN single point, 2 runs (8 atoms): 8 s (45 k-points) and 11 s (192 k-points) on 4 vCPUs (Intel Xeon).", "r²SCAN single point with band energies, 4 runs (8 atoms): from 7 s (5×5×5 k-mesh, bands at 3 k-points) to 18 s (192 k-points, bands at 53 k-points) on 4 vCPUs (Intel Xeon), summing to 51 s.", "r²SCAN DFPT permittivity and Born charges with their ground state (8 atoms, 192 k-points, 384-point k-mesh for the field's response in a reduced basis, 2,400-point k-mesh for the sum of the electric susceptibility): 3.6 min on 16 vCPUs (AMD EPYC).", "r²SCAN+SOC single point with band energies (8 atoms, 4×4×4 k-mesh, with a search for the band edges over many further k-points): 42 s on 16 vCPUs (AMD EPYC).", "Together these used 4.7 vCPU-hours."]}}